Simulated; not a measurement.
{"material": "amorphous Y₈₃Si₁₇ oxynitride with 43% N", "nominal_atomic_percent": {"N": 24.34, "O": 32.27, "Si": 7.38, "Y": 36.02}, "how_its_cells_were_made": "The learned potential PET-MAD-S 1.6 cooled 6 melts of about 100 atoms (starting temperature 3500 to 4300 K) at 76 to 95 K/ps, with its pressure corrected to DFT's, to 45% of their starting temperature, and then to 300 K in a few ps. VASP, in r²SCAN+rVV10 without spin, then relaxed each glass's atoms and volume at 0 K. Springs kept the hot anions from pairing. So fast a quench leaves more disorder than a real glass has, and the composition may really crystallise or unmix.", "cells": 6, "density": {"method": "The volume that VASP's r²SCAN+rVV10 gave after the learned potential's quench.", "known_error": "It was 4% from the measured density (root mean square) in 45 oxide glasses and dense films.", "g_per_cm3": 4.89}, "thermal_conductivity": {"method": "Calculated by the harmonic theory of Allen and Feldman, in r²SCAN+rVV10 without spin, by our plane-wave PAW DFT code. That relaxed each cell's atoms again at its volume, to 0.003 eV/Å, and found its force constants by perturbation theory, at 500 eV and Γ. They were interpolated to 4×4×4 wavevectors, with the long-ranged forces of the Born charges. A mode's diffusivity sums its couplings to the others by the heat flux, and we gave that sum's delta function a Gaussian's standard deviation of 1 to 1.1 meV, which is four spacings of the lower half of the modes. The modes have Bose–Einstein statistics, and the structure is frozen at every temperature. Anharmonicity, the long free paths of sound waves, any electrons' heat and a film's interfaces are left out.", "known_error": "It usually reads low, and it failed its check on films. For about 55 bulk oxide glasses at room temperature, it gave a median 0.8 of the measured value, and 0.65 to 1.1 for eight in ten. About a quarter of those were measured as diffusivities, which we multiplied by our own heat capacities. For 19 oxide and nitride films the median was 0.8 too, but that range was 0.5 to 1.6, and it predicted the changes between one laboratory's films no better than assuming none. In–Zn and In–Ga–Zn oxides read 0.45 to 0.75, and no oxide of Hf or Zr could be checked. Other temperatures are nearly unchecked, and the cold values can be much lower still, as Si₃N₄'s was at 100 K.", "numerical_tests": "In tests on three to fourteen oxide cells each, other k-points, a higher cutoff or HSE06 moved the value at 300 K by under 2%. Twice the atoms moved Al₂O₃'s by 2%, and SiO₂'s by −1 ± 8%. VASP's force constants, with our own sum, agreed within 3% in two cells.", "cautions": ["Some of these results are doubtful; see the notes after them."], "at_300_k_w_per_m_k": 0.855, "its_standard_error_over_the_cells": 0.008, "by_cell_at_300_k_w_per_m_k": {"1": 0.827, "2": 0.85, "3": 0.838, "4": 0.873, "5": 0.866, "6": 0.877}, "thermal_diffusivity_at_300_k_mm2_per_s": 0.391, "by_temperature_w_per_m_k": {"100 K": 0.466, "150 K": 0.628, "200 K": 0.735, "250 K": 0.806, "300 K": 0.855, "400 K": 0.914, "500 K": 0.946, "600 K": 0.965}, "notes_on_the_results": {"cautions": ["In cell 1, some interpolated modes away from Γ are imaginary, and are left out."]}}, "minimum_thermal_conductivity": {"method": "Cahill and Pohl's formula, for comparison, with the speeds of sound from Voigt's averages of VASP's r²SCAN+rVV10 elastic constants. For those a learned potential proposed how the ions follow a strain.", "known_error": "For about 75 oxides and nitrides, the value at 300 K was a median 1.0 times the measured one, and 0.7 to 1.6 for eight in ten. Such cells' Young's moduli average about a fifth under the measured ones, so the speeds are probably a tenth low.", "longitudinal_and_transverse_speeds_km_per_s": [5.89, 3.06], "at_300_k_w_per_m_k": 0.98, "at_high_temperature_w_per_m_k": 1.1}, "thermodynamics": {"method": "Our harmonic sums over the same r²SCAN+rVV10 modes of our DFT code, at constant volume.", "known_error": "They weren't checked against measurements. They leave out anharmonicity, expansion, the glass transition and the configurational entropy.", "heat_capacity_j_per_g_k": {"100 K": 0.189, "150 K": 0.286, "200 K": 0.358, "250 K": 0.41, "300 K": 0.448, "400 K": 0.496, "500 K": 0.523, "600 K": 0.54}, "vibrational_entropy_at_300_k_j_per_k_and_mole_of_atoms": 20.2, "zero_point_energy_mev_per_atom": 66.9}, "vibrations": {"method": "Our sums over the same harmonic r²SCAN+rVV10 modes and Allen–Feldman diffusivities of our DFT code, with the cells pooled. A participation ratio is 1 where all atoms share a mode's energy equally.", "known_error": "They weren't checked against measurements. In four cells of various glasses, VASP's wavenumbers agreed within about 5 cm⁻¹ (root mean square). So small a cell describes the lowest band poorly, and overstates a localised mode's participation ratio.", "columns": ["per cent of the modes", "their mean diffusivity in mm²/s", "per cent of the conductivity at 300 K", "their mean participation ratio at Γ", "per cent of the infrared intensity at Γ, by the Born charges of every cell"], "by_wavenumber_per_cm": {"0 to 100": [7.8, 0.744, 19.2, 0.27, 1.1], "100 to 200": [20.9, 0.519, 34.7, 0.32, 5.6], "200 to 300": [18.1, 0.336, 18.1, 0.4, 19.5], "300 to 400": [15.6, 0.259, 10.7, 0.32, 23.8], "400 to 500": [13.9, 0.287, 9.2, 0.3, 19.5], "500 to 600": [10.0, 0.297, 5.8, 0.29, 8.0], "600 to 700": [4.9, 0.178, 1.4, 0.15, 4.2], "700 to 800": [2.7, 0.085, 0.3, 0.06, 4.9], "800 to 900": [3.7, 0.109, 0.4, 0.07, 7.8], "900 to 1000": [1.7, 0.089, 0.1, 0.05, 4.0], "1000 to 1100": [0.6, 0.047, 0.0, 0.03, 1.5], "1100 to 1200": [0.1, 0.009, 0.0, 0.02, 0.1]}}, "dielectric_response": {"method": "Perturbation theory in r²SCAN+rVV10 by our DFT code, on a shifted 2×2×2 mesh, with the ions' part from the harmonic modes at Γ. One soft mode can dominate that part in a cell, so these are medians over every cell.", "known_error": "These weren't themselves checked against measurements. In 356 oxide cells both constants were a median 2% above those of a method in VASP, whose static constant erred by about 25% against measured oxides. That one was 1.6 to 1.8 times too high for five of nine films with much La or Zr, and only 0.4 to 0.6 of the four highest measured constants, those of Nb₂O₅, SrTa₂O₆, LaLuO₃ and a bismuth borate.", "electronic_dielectric_constant": 4.78, "static_dielectric_constant": 19.2, "mean_born_charges_e": {"N": -2.94, "O": -2.5, "Si": 2.98, "Y": 3.61}}, "run_times": ["r²SCAN+rVV10 relaxation, perturbation theory with a field and Allen–Feldman sums in our DFT code, 6 runs (97 to 104 atoms): 452 to 614 s each on 16 vCPUs (AMD EPYC)."]}